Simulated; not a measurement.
{"formula": "Sc3GaN", "space_group": "Pm-3m", "property": "shifts of the vibrations at Γ with pressure", "method": {"name": "harmonic modes at Γ, from force constants by perturbation theory in r²SCAN, in cells with 2% less and more volume, with the shape and atoms relaxed", "program": "The DFT code, with our own scripts for the modes and their slopes", "known_error": "In our only test on a metal, Sb, the slope was nearly twice the measured one, while in 14 insulators without moments, half of 62 measured slopes, all under 10 cm⁻¹ per GPa, were met within 0.4."}, "notes": ["A Grüneisen parameter is −d ln ν/d ln V, and a slope is that times the frequency over the bulk modulus, both at zero pressure and 0 K.", "In our tests, two codes' Grüneisen parameters differed by up to 0.15 for lines above 170 cm⁻¹, and mostly by up to 0.4 for those from 90 to 150, and none under 90 was compared. For a line near 90 cm⁻¹ that pressure softens fast, they were −5.9 and −4.4.", "In our tests on 20 non-magnetic metals in r²SCAN, 1.5 times the k-points along each axis changed the highest line's Grüneisen parameter by 3% or less in 18, and by 10 and 14% in the other two.", "The k-points can move a metal's low modes far: in our tests a denser mesh raised one by half in one metal, and made a large imaginary one real in another."], "caution": "Some of these results are doubtful; see the notes after them.", "structure": {"cell": {"a": 4.369}, "sites": [["Sc", "3c", 0, 0.5, 0.5], ["Ga", "1a", 0, 0, 0], ["N", "1b", 0.5, 0.5, 0.5]], "relaxed_in": "r²SCAN", "starting_structure": "a calculated one, made by putting other elements into a structure from the Materials Project or the Crystallography Open Database and relaxing it with the learned potential PET-OMat"}, "values": {"highest_mode_slope_cm-1_per_GPa": 8.3, "highest_mode_gruneisen_parameter": 1.85, "least_gruneisen_parameter_of_modes_from_50_cm-1": 0.8, "modes": [{"frequency_cm-1": 150, "symmetry": "T1u", "allowed_in": "infrared", "gruneisen_parameter": 2.1, "slope_cm-1_per_GPa": 2.7, "kinetic_energy_and_motion": "Ga 68%, Sc 31%"}, {"frequency_cm-1": 218, "symmetry": "T2u", "allowed_in": "neither Raman nor infrared", "gruneisen_parameter": 0.8, "slope_cm-1_per_GPa": 1.5, "kinetic_energy_and_motion": "Sc 100%"}, {"frequency_cm-1": 302, "symmetry": "T1u", "allowed_in": "infrared", "gruneisen_parameter": 0.83, "slope_cm-1_per_GPa": 2.1, "kinetic_energy_and_motion": "Sc 90%"}, {"frequency_cm-1": 531, "symmetry": "T1u", "allowed_in": "infrared", "gruneisen_parameter": 1.85, "slope_cm-1_per_GPa": 8.3, "kinetic_energy_and_motion": "N 83%, Sc 17%; stretches Sc–N"}], "bulk_modulus_GPa": 119}, "ground_state": {"method": "r²SCAN", "program": "dft", "energy_above_hull_meV_per_atom": 0, "magnetic_order": "none"}, "notes_on_the_results": {"notes": ["If it's really a metal, free electrons largely hide the infrared lines.", "A separate calculation of its harmonic spectrum, by frozen waves, found no imaginary mode at its own wavevectors."]}, "run_times": {"this_property": ["r²SCAN relaxation in a fixed cell, 3 runs (5 atoms, 11×11×11 k-mesh, 1 step): 9 to 10 s each on 4 vCPUs (Intel Xeon), summing to 29 s.", "r²SCAN DFPT Γ-point phonons with their ground state, 3 runs (5 atoms, 11×11×11 k-mesh): 49 to 90 s each on 16 vCPUs (AMD EPYC), summing to 3.4 min.", "Together these used 56 vCPU-minutes."]}}